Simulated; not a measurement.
{"formula": "Ce5Mg41", "space_group": "I4/m", "property": "orbital make-up of the electronic states", "method": {"name": "r²SCAN, with Löwdin's projections of the states", "program": "our DFT code", "known_error": "In our tests on 61 crystals, our DFT code and VASP agreed within 0.05 eV on a centre and 1 point on a share nine times in ten, but another choice of orbitals often changes a share by 10 to 60% of itself, and typically moves a centre by 0.1 eV, or by 0.3 for an early metal's d and 0.7 for a metal's p."}, "notes": ["Our DFT code projects the states on free atoms' orbitals, made orthogonal by Löwdin's method, and our own script averages over energy, so counts and shares are approximate.", "A shell's centre is the mean energy of the middle 80% of its filled states, over all its element's atoms, and its marks are the means around their 10% and 90% points. Its count includes its share of the bonds, so a formally empty shell has one too.", "Energies are from the Fermi level, and states are counted down to −12 eV, or −17 for Ce 5d. A shell may have gaps between its marks, so its centre is a mean and needn't be a level. Weight in a distant band can pull a mark far out, and the centre too.", "Densities of states are of both spins, and are converged to about 5%, except beside narrow peaks and in dips. Those at the Fermi level are averaged over about 0.1 eV, so beside a steep edge they take in its tail.", "The d shell of Ce is wide enough to take in part of the neighbours' states, so its weight in the filled states and at the Fermi level can be too high.", "These states are calculated without spin–orbit coupling, which would split Ce 4f.", "The remaining notes are on the crystal's structure and ground state.", "r²SCAN leaves the 4f electron of trivalent Ce at the Fermi level, which can make an insulator a metal. A partly filled 4f shell has several states in r²SCAN, and a calculation can end in one that is up to 0.1 eV per atom above the lowest.", "r²SCAN can give a metal moments that are too large, or that the real one lacks, and can choose the wrong order."], "caution": "Some of these results are doubtful; see the notes after them.", "values": {"filled_shells": {"Ce 5d": {"electrons_per_atom": 3.1, "centre_eV": -1.22, "lower_mark_eV": -3.4, "upper_mark_eV": -0.3}, "Ce 4f": {"electrons_per_atom": 1.1, "centre_eV": -0.64, "lower_mark_eV": -0.9, "upper_mark_eV": -0.4}}, "states_at_the_fermi_level_per_eV_per_atom": 0.39, "mean_states_per_eV_per_atom_in_ranges_from_the_fermi_level": {"−1.5 to 0 eV": 0.59, "−0.3 to 0 eV": 0.4, "0 to 0.3 eV": 0.64, "0 to 1.5 eV": 1.23}, "shares_at_the_fermi_level_percent": {"Ce 5d": 31, "Ce 4f": 12, "the rest": 57}, "states_at_the_fermi_level_per_eV_per_atom_of_its_element": {"Ce 5d": 1.1, "Ce 4f": 0.43}}, "structure": {"cell": {"a": 14.748, "c": 10.386}, "sites": [["Ce", "2a", 0, 0, 0], ["Ce", "8h", 0.2379, 0.4298, 0], ["Mg", "2b", 0, 0, 0.5], ["Mg", "8f", 0.25, 0.25, 0.25], ["Mg", "8h", 0.0116, 0.5967, 0], ["Mg", "8h", 0.1219, 0.2219, 0], ["Mg", "8h", 0.2159, 0.6607, 0], ["Mg", "16i", 0.0613, 0.7717, 0.1465], ["Mg", "16i", 0.0768, 0.1364, 0.3085], ["Mg", "16i", 0.0768, 0.3673, 0.2569]], "relaxed_in": "r²SCAN", "starting_structure": "a measured one from the Crystallography Open Database"}, "ground_state": {"method": "r²SCAN", "program": "our DFT code", "energy_above_hull_meV_per_atom": 0, "magnetic_order": "ferromagnetic", "kind_of_order_is_decided_in_this_method": false}, "notes_on_the_results": {"notes": ["Within 1.5 eV of the Fermi level the density of states, per eV and atom and averaged over about 0.1 eV, is highest (2.57) at +1.25 eV. It stays above half of that from +1.02 to +1.48 eV. Within 1.5 eV of the Fermi level it is lowest (0.37) at −0.05 eV.", "The rest of the states lies in shells that aren't named, such as most elements' outer s, or in no orbital, as between the atoms. At the Fermi level it is so large that the named shells are a poor description. Most metals' empty p shells aren't projected on, so their neighbours' counts and shares take in part of that weight.", "The remaining notes are on the crystal's structure and ground state.", "The magnetic order is undecided, since the runs disagree on how the lowest states rank."]}, "run_times": {"this_property": ["Our DFT code, r²SCAN single point with density of states, with its SCF unconverged (46 atoms, 5×5×5 k-mesh, 8×8×8 k-mesh for the density of states, spin-polarised): 31 min on 16 vCPUs (Intel Xeon).", "Our DFT code, r²SCAN single point with density of states (46 atoms, 5×5×5 k-mesh, 8×8×8 k-mesh for the density of states, spin-polarised): 50 min on 32 vCPUs (Intel Xeon).", "Together these used 35 vCPU-hours."]}}